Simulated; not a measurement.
{"title": "Selective deposition: a molecule's loss from a full layer of butanal on bare Mo(110), by H₂ [hydrogen]", "notation": "A star marks what is bound to the surface. Where an atom or a bond is called the face's, it may be the layer's.", "scope": "Only a few sorts of loss were searched, and “the by-product” is whatever leaves the layer. The co-reactant has to react within the layer. Any that splits elsewhere on the metal and diffuses in is left out. No other isomer of what leaves was searched.", "series": [{"series": "Selective deposition: a molecule's loss from a layer of butanal on each surface, by H₂ [hydrogen]", "what_changes": "the surface"}, {"series": "Selective deposition: a molecule's loss from a layer of each inhibitor on bare Mo(110), by H₂ [hydrogen]", "what_changes": "the inhibitor"}, {"series": "Selective deposition: a molecule's loss from a layer of butanal on bare Mo(110), by each co-reactant", "what_changes": "the co-reactant"}], "method": {"slab": "The slab was cut from the bulk crystal, with 4 atomic layers. The lowest 2 are held at the bulk's places. Its pattern was then repeated in a wider cell. It carries a layer of C₄H₇O from butanal, held by O–Mo and C–Mo bonds (butanal → C₄H₇O* + ½ H₂), with 9 in the cell, or 5.9 per nm². Learned potentials proposed that packing, and it's full by our own criterion. For each sort of loss up to three molecules were tried, from the half that the potential finds better held (or the nearest pairs, for a disulfide), and the easiest is given. A weaker one may go sooner, and the last ones later. For this record DFT relaxed all but the 44 held atoms of the slab's 196 (Mo₈₈C₃₆H₆₃O₉), in a periodic cell of 12.96 by 13.34 Å at 117° (1.54 nm²) that is 30 Å high.", "dft": "Plane-wave PAW DFT, with a cutoff of 540 eV (around which the plane waves fade out), a 2×2 mesh of k-points shifted from Γ by 0.5 and 0.5 of a step, Gaussian smearing of 0.2 eV and a dipole correction. Each gas is one molecule in a box, at the same cutoff. Structures were converged on r²SCAN+rVV10's own forces, to 0.03 eV/Å unless a doubt says otherwise, by our optimiser, in which a learned potential only chooses the next point. Each energy is then a single point with a search for lower electronic states, magnetic ones included. The values in optB88-vdW, rev-vdW-DF2 and RPBE are such single points on r²SCAN+rVV10's structures, and not those methods' own minima or saddles. RPBE has no dispersion term, so can put a state that dispersion binds, as it does a large adsorbed molecule, far too high.", "search_for_poses": "The bound state is the lowest unreacted one that the searches for reactions met, so only places near the reacting sites were tried.", "search_for_reactions": "The sorts of reaction were chosen by rule, from the molecule's groups and the face's sites. Each was searched with the potential PET-MAD (PET-MAD-S 1.6, learned from r²SCAN without spin), with D3(BJ) added, from many docked starts at a few sites of each kind, by climbing from half-made bonds and by driving them. DFT followed the likeliest paths of the likeliest sorts, going by their tops and by how firmly their products are held. A product is its own path's, and a lower one may lie at another site. A saddle has a negative curvature in DFT, and was followed down on both sides. No barrier was searched for between the gas, the bound state and a path's own start. A lower path, or another reaction altogether, may exist.", "warnings": "The optimiser's points go through the program's interface for dynamics, which can warn of a trajectory's energy whenever the search jumps to an unrelated structure. A real change of electronic state at a given structure shows against its single point, and is then listed as a doubt.", "states": "All of these are r²SCAN+rVV10's, unless a key names another method. An atom's number is its place in the cell, and a bonded neighbour is any atom within about 1.3 times the sum of the covalent radii, which at a saddle can be a mere contact. Energies count from the surface before the step, with any arriving gas far away. An imaginary wavenumber is from DFT's curvature along a direction that the optimiser's model gave, so its size is a lower limit. Where a molecule has no bound empty level, its LUMO is a state of its box. The dipole is the whole cell's, and is positive where its positive end is on top. Lists of vibrations hold the other atoms still, and so can give a smaller imaginary one. Positions are those of the molecule and the atoms that hold it, with the vacuum along +z."}, "known_errors": ["This method's transition states missed our check against measurements: r²SCAN+rVV10 put 18 of 19, mostly of small molecules on silicon and metals, lower against the gas than experiments do, and was off by 0.38 eV on average (76% of their mean size, or 3.7 decades in a rate at 250 °C), and rev-vdW-DF2 by 0.30 eV (59%). A second check judged r²SCAN+rVV10's mean errors by pass marks that we fixed beforehand. Its measurements are mostly of small molecules, and its desorptions mostly of weakly bound ones, near 200 K. The 55 free-energy barriers to desorption from metals were 22% off, mostly too high, which passes, but is no better than guessing one value for all (rev-vdW-DF2 was 30% off, mostly too low, and misses). Without Au and Ag r²SCAN+rVV10's error is 32%, which would miss. The 31 on bare oxides and graphite were 18% off, which passes (rev-vdW-DF2 was 29% off, and misses). The 20 prefactors of desorption were 1.5 decades off, mostly too high, which only just passes, but is no better than guessing one value for all. The 16 free-energy barriers to a first reaction on metals were 26% off, mostly too low, which misses (rev-vdW-DF2 was 26% off, mostly too low, and misses). The 14 free-energy barriers to a layer's decomposition on metals were 51% off, mostly too high, which misses, and is no better than guessing one value for all (rev-vdW-DF2 was 50% off, and misses). The worst was four times too high, in a perfect layer that left its fragments no free site, and 3 more layers gave no value. The 10 chances that a precursor reacts at a collision were 4.2 decades off, too high in 8, which misses, and is no better than guessing one value for all (rev-vdW-DF2 was 4.0 decades off, too high in 8, and misses). About half of those references are our estimates from the dose that saturates a face, whereas the calculation is for its best site. The 12 chances that H₂ or CH₄ reacts at a collision with a metal were 1.6 decades off, too high in 12, which passes (rev-vdW-DF2 was 1.0 decades off, too high in 10, and passes). The 43 full layers' densities were 27% off, which misses. On metals the outcome was right for 42 of 43 molecules that react on heating, and 18 of 27 that leave whole, which misses. Another 5 of its slowest cases hadn't ended. No rate was checked for a precursor of Mo, Ru or Hf, on a native oxide, or for any precursor on a layer.", "Outside the rates, energies are electronic ones, extrapolated to no smearing, with no zero-point, thermal or entropy terms and no spin–orbit coupling. They hold for this slab and coverage, and the slab's size wasn't varied for this case.", "The layer is one small, perfect patch, and its neighbours' rearranging adds noise to every energy. A molecule beside a gap, a step or an earlier loss may go much sooner. One that has made further bonds to the face or to its neighbours, which this layer leaves out, may go much later.", "These are calculated steps on ideal slabs, and no forecast of whether or where a film grows, even where the methods agree. A rule that we built on such steps called 22 of 50 published cases of selective deposition rightly (44%), where always saying “no selectivity” gets 25."], "doubts": ["Some of these results are doubtful; see the notes after them."], "reactions": [{"sort": "the group's replacement by the co-reactant", "equation": "C₄H₇O* + H₂ → butanal + H*", "reacting_bonds": {"where_the_path's_search_began": "at a Mo atom bonded to two C and ten Mo, for the third molecule that was tried", "bonds_to_form": ["H198–C187"], "bonds_to_break": ["H197–H198"], "pairs_that_the_search_drew_together": ["H197–Mo84"], "bonds_free_to_break_or_stay": ["C187–Mo71", "C187–Mo84", "C188–Mo84", "O189–Mo67", "O189–Mo75"]}, "outcome": "Two saddles were found on the path.", "doubts": ["Some of these results are doubtful; see the notes after them."], "reference": "Its energies count from another form of the surface, 0.07 eV below the prepared one in r²SCAN+rVV10.", "values": [{"quantity": "energy of the highest saddle, from the reactants apart", "eV": {"r²SCAN+rVV10": 0.79, "optB88-vdW": 0.77, "rev-vdW-DF2": 0.88, "RPBE": 0.97}, "agreement": "The slab's 3 methods with dispersion agree on the sign, and span 0.11 eV, or 14% of r²SCAN+rVV10's value. RPBE, without dispersion, has the same sign as r²SCAN+rVV10."}, {"quantity": "largest rise to a saddle on the path itself, between the two states that give it in r²SCAN+rVV10", "definition": "The energy of saddle 1 less that of the adsorbed complex. It's the path's largest rise from a minimum to a later saddle. The path itself starts 0.25 eV above the latter, and no barrier between those two was calculated.", "eV": {"r²SCAN+rVV10": 0.79, "optB88-vdW": 0.82, "rev-vdW-DF2": 0.92, "RPBE": 1.11}, "agreement": "The slab's 3 methods with dispersion span 0.13 eV, or 16% of r²SCAN+rVV10's value."}, {"quantity": "reaction energy with all the products on the surface, from the reactants apart", "eV": {"r²SCAN+rVV10": -0.89, "optB88-vdW": -0.76, "rev-vdW-DF2": -0.73, "RPBE": -0.64}, "agreement": "The slab's 3 methods with dispersion agree on the sign, and span 0.16 eV, or 18% of r²SCAN+rVV10's value. RPBE, without dispersion, has the same sign as r²SCAN+rVV10."}, {"quantity": "reaction energy with the by-product in the gas, from the reactants apart", "eV": {"r²SCAN+rVV10": 0.95, "optB88-vdW": 1.01, "rev-vdW-DF2": 0.86, "RPBE": -1.29}, "agreement": "The slab's 3 methods with dispersion agree on the sign, and span 0.15 eV, or 16% of r²SCAN+rVV10's value. RPBE, without dispersion, has the opposite sign to r²SCAN+rVV10."}, {"quantity": "desorption energy of the by-product, which includes the surface's relaxation afterwards, with no barrier searched for", "eV": {"r²SCAN+rVV10": 1.84, "optB88-vdW": 1.77, "rev-vdW-DF2": 1.59, "RPBE": -0.65}, "agreement": "The slab's 3 methods with dispersion agree on the sign, and span 0.25 eV, or 14% of r²SCAN+rVV10's value. RPBE, without dispersion, has the opposite sign to r²SCAN+rVV10."}], "notes": ["The search met a form of the surface 0.07 eV below the one that it began from, and energies count from the lower. A state that doesn't share that form may be too high by about as much.", "Where two minima follow each other on the path, the saddle between them wasn't located. They can differ in conformation or in bonding."], "states": [{"state": "the path's start", "is": "a minimum", "energy_eV": 0.25, "lengths_Å": {"H198–C187": 3.29, "H197–H198": 0.75, "H197–Mo84": 5.54, "C187–Mo71": 4.11, "C187–Mo84": 3.58, "C188–Mo84": 3.26, "O189–Mo67": 2.3, "O189–Mo75": 2.15}, "other_bonds_since_the_reactants": "Mo84–O189 formed"}, {"state": "saddle 1", "is": "a saddle", "energy_eV": 0.79, "lengths_Å": {"H198–C187": 2.7, "H197–H198": 0.78, "H197–Mo84": 3.33, "C187–Mo71": 3.71, "C187–Mo84": 3.33, "C188–Mo84": 3.15, "O189–Mo67": 2.15, "O189–Mo75": 2.18}, "angles_deg": {"H197–H198–C187": 98, "Mo71–C187–H198": 62, "Mo84–C187–H198": 50}, "imaginary_wavenumber_per_cm": 211, "bonded_neighbours_Å": {"Mo67": "O189 2.15, 10 Mo at 2.43 to 3.38, C127 2.59", "Mo71": "O105 2.09, 10 Mo at 2.57 to 3.19", "Mo75": "O189 2.18, O141 2.26, 10 Mo at 2.69 to 3.21", "Mo84": "10 Mo at 2.59 to 3.07", "C187": "H195 1.08, C188 1.34, C186 1.49", "C188": "H196 1.09, C187 1.34, O189 1.34", "O189": "C188 1.34, Mo67 2.15, Mo75 2.18", "H197": "H198 0.78", "H198": "H197 0.78"}, "bader_charges_e": {"Mo67": 0.45, "Mo71": 0.29, "Mo75": 0.39, "Mo84": 0.09, "C187": -0.05, "C188": 0.53, "O189": -1.25, "H197": -0.02, "H198": -0.06}, "work_function_eV": 2.96, "dipole_e_Å": 1.59}, {"state": "intermediate 1", "is": "a minimum", "energy_eV": 0.24, "lengths_Å": {"H198–C187": 2.46, "H197–H198": 1.27, "H197–Mo84": 2.77, "C187–Mo71": 2.78, "C187–Mo84": 2.38, "C188–Mo84": 2.28, "O189–Mo67": 2.1, "O189–Mo75": 2.18}, "other_bonds_since_the_reactants": "Mo79–H197, Mo79–H198, Mo84–H198 and Mo88–H198 formed"}, {"state": "intermediate 2", "is": "a minimum", "energy_eV": -0.47, "lengths_Å": {"H198–C187": 2.3, "H197–H198": 1.86, "H197–Mo84": 1.87, "C187–Mo71": 3.18, "C187–Mo84": 2.43, "C188–Mo84": 2.4, "O189–Mo67": 2.1, "O189–Mo75": 2.22}, "bonded_neighbours_Å": {"Mo67": "O189 2.10, 10 Mo at 2.50 to 3.27", "Mo71": "H198 1.84, O105 2.10, 10 Mo at 2.52 to 3.21", "Mo75": "O189 2.22, O141 2.27, 10 Mo at 2.65 to 3.19", "Mo84": "H197 1.87, H198 1.89, C188 2.40, C187 2.43, 10 Mo at 2.65 to 3.24", "C187": "H195 1.09, C188 1.40, C186 1.51, Mo84 2.43", "C188": "H196 1.09, O189 1.37, C187 1.40, Mo84 2.40", "O189": "C188 1.37, Mo67 2.10, Mo75 2.22", "H197": "Mo79 1.81, Mo84 1.87", "H198": "Mo71 1.84, Mo84 1.89, Mo88 1.92"}, "bader_charges_e": {"Mo67": 0.45, "Mo71": 0.46, "Mo75": 0.39, "Mo84": 0.49, "C187": -0.17, "C188": 0.39, "O189": -1.19, "H197": -0.4, "H198": -0.38}, "work_function_eV": 3.01, "dipole_e_Å": 1.55, "other_bonds_since_the_reactants": "Mo71–H198, Mo79–H197, Mo84–H198 and Mo88–H198 formed"}, {"state": "saddle 2", "is": "a saddle", "energy_eV": -0.29, "lengths_Å": {"H198–C187": 1.67, "H197–H198": 1.88, "H197–Mo84": 1.94, "C187–Mo71": 3.32, "C187–Mo84": 2.49, "C188–Mo84": 2.37, "O189–Mo67": 2.11, "O189–Mo75": 2.22}, "angles_deg": {"H197–H198–C187": 97, "Mo71–C187–H198": 24, "Mo84–C187–H198": 46}, "imaginary_wavenumber_per_cm": 560, "bonded_neighbours_Å": {"Mo67": "O189 2.11, 10 Mo at 2.50 to 3.27", "Mo71": "H198 1.92, O105 2.10, 10 Mo at 2.53 to 3.24", "Mo75": "O189 2.22, O141 2.25, 10 Mo at 2.65 to 3.24", "Mo84": "H198 1.80, H197 1.94, C188 2.37, C187 2.49, 10 Mo at 2.66 to 3.25", "C187": "H195 1.09, C188 1.41, C186 1.51, Mo84 2.49", "C188": "H196 1.09, O189 1.38, C187 1.41, Mo84 2.37", "O189": "C188 1.38, Mo67 2.11, Mo75 2.22", "H197": "Mo79 1.81, Mo84 1.94", "H198": "Mo84 1.80, Mo71 1.92"}, "bader_charges_e": {"Mo67": 0.45, "Mo71": 0.4, "Mo75": 0.38, "Mo84": 0.47, "C187": -0.11, "C188": 0.36, "O189": -1.18, "H197": -0.42, "H198": -0.27}, "work_function_eV": 2.96, "dipole_e_Å": 1.59, "other_bonds_since_the_reactants": "Mo79–H197 formed"}, {"state": "the path's end", "is": "a minimum", "energy_eV": -0.89, "lengths_Å": {"H198–C187": 1.09, "H197–H198": 2.8, "H197–Mo84": 1.99, "C187–Mo71": 3.65, "C187–Mo84": 3.24, "C188–Mo84": 2.22, "O189–Mo67": 2.13, "O189–Mo75": 2.13}, "bonded_neighbours_Å": {"Mo67": "O189 2.13, 10 Mo at 2.49 to 3.30, C127 2.64", "Mo71": "O105 2.10, 10 Mo at 2.55 to 3.19", "Mo75": "O189 2.13, O141 2.25, 10 Mo at 2.68 to 3.20", "Mo84": "H197 1.99, C188 2.22, 10 Mo at 2.66 to 3.14", "C187": "H198 1.09, H195 1.10, C186 1.52, C188 1.53", "C188": "H196 1.10, O189 1.44, C187 1.53, Mo84 2.22", "O189": "C188 1.44, Mo67 2.13, Mo75 2.13", "H197": "Mo79 1.87, Mo84 1.99, Mo88 2.04", "H198": "C187 1.09"}, "bader_charges_e": {"Mo67": 0.47, "Mo71": 0.3, "Mo75": 0.43, "Mo84": 0.43, "C187": 0.04, "C188": 0.19, "O189": -1.13, "H197": -0.44, "H198": -0.02}, "work_function_eV": 3.02, "dipole_e_Å": 1.54, "other_bonds_since_the_reactants": "Mo79–H197 and Mo88–H197 formed"}, {"state": "the surface after the step", "is": "a minimum", "lengths_Å": {"H197–Mo84": 2.04}, "bonded_neighbours_Å": {"Mo67": "10 Mo at 2.54 to 3.26, C127 2.59", "Mo71": "O105 2.07, 10 Mo at 2.60 to 3.19", "Mo75": "O141 2.22, 10 Mo at 2.60 to 3.15", "Mo84": "H197 2.04, 10 Mo at 2.60 to 3.16", "H197": "Mo79 1.88, Mo84 2.04, Mo88 2.05"}, "bader_charges_e": {"Mo67": 0.17, "Mo71": 0.33, "Mo75": 0.17, "Mo84": 0.11, "H197": -0.47}, "work_function_eV": 2.99, "dipole_e_Å": 1.57, "other_bonds_since_the_reactants": "Mo79–H197 and Mo88–H197 formed"}, {"state": "the leaving gas", "is": "a molecule of C₄H₈O", "lengths_Å": {"H198–C187": 1.1}, "bonded_neighbours_Å": {"C187": "H198 1.10, H195 1.10, C188 1.50, C186 1.52", "C188": "H196 1.11, O189 1.20, C187 1.50", "O189": "C188 1.20", "H198": "C187 1.10"}, "bader_charges_e": {"C187": 0.01, "C188": 1.07, "O189": -1.17, "H198": 0.01}, "homo_lumo_gap_eV": {"r²SCAN+rVV10": 4.53}}], "vibrations_at_its_top": {"method": "r²SCAN+rVV10, harmonic, with imaginary wavenumbers written as negative", "moving_atoms": "C4H9O", "zero_point_energy_less_the_reactants_eV": 0.12, "wavenumbers_per_cm": [3738, 3154, 3098, 3088, 3073, 3032, 3014, 2984, 1640, 1489, 1484, 1461, 1384, 1367, 1339, 1295, 1250, 1174, 1144, 1073, 1015, 942, 912, 804, 785, 738, 602, 561, 486, 452, 407, 389, 327, 296, 237, 225, 164, 135, 119, 89, 60, -191]}, "positions_Å": {"saddle 1": "Mo67 6.37 6.54 12.84; Mo71 8.00 1.66 12.53; Mo75 5.65 3.76 12.73; Mo84 8.39 4.28 12.52; C185 7.73 2.61 18.00; C186 8.50 3.29 16.87; C187 7.64 3.57 15.68; C188 7.16 4.78 15.37; O189 6.30 5.03 14.38; H190 8.39 2.34 18.83; H191 7.26 1.69 17.64; H192 6.94 3.27 18.38; H193 8.95 4.21 17.25; H194 9.33 2.63 16.57; H195 7.33 2.73 15.08; H196 7.42 5.66 15.97; H197 10.49 3.79 15.06; H198 10.04 3.64 14.44", "the surface after the step": "Mo67 6.27 6.57 12.70; Mo71 7.99 1.64 12.55; Mo75 5.74 3.81 12.65; Mo79 11.01 4.77 12.70; Mo84 8.30 4.25 12.59; Mo88 10.56 2.15 12.59; H197 9.88 3.70 13.76"}, "notes_on_the_results": {"doubts": ["At saddle 1 none of the step's own bonds is clearly forming or breaking: each is either well beyond a bond's length or little changed by the unstable mode, in which H197 moves most. So it's either a very loose saddle or that of another motion on the way, such as a group's turning. Values that rest on it are this path's, and a better path may lie lower."]}}], "rates": {"about": "Rates are by transition-state theory, from each named method's energies on r²SCAN+rVV10's structures, with a value for each temperature. The spread is the range of the methods' logarithms. rev-vdW-DF2 and optB88-vdW are close kin, so their agreement shows little. Gases are ideal, with their translation, rigid rotation, symmetry number and spin. Calculated vibrations are r²SCAN+rVV10's harmonic ones, of the whole molecule and of the surface's light atoms that it engages. A small imaginary one counts as real, and any under 50 cm⁻¹ is raised to that. Every site is taken to cover 0.2 nm², to match the calculated one, to ignore its neighbours and to trap each molecule that strikes it while it's empty. Desorption follows from that by detailed balance. “At once” marks a constant over kT/h, about 10¹³ s⁻¹, where this theory fails and no spread is given. A reaction's rate is how fast an unreacted site is converted for good, if that were its only reaction. A layer's group that leaves as a molecule counts as lost only once it's in the gas. The rate includes the wait for a molecule, so it can't exceed the collisions, and methods that all reach that limit may still differ on the barrier. Tunnelling, other conformers and a weakly bound molecule's free gliding are left out, so the spread isn't the whole error. These are single steps on an ideal face, and not rates of growth.", "celsius": [150, 250, 350, 450], "gas_pressure_Pa": 10, "log10_collisions_with_a_site_per_second": [5.3, 5.2, 5.2, 5.1], "reactions": [{"equation": "C₄H₇O* + H₂ → butanal + H*", "vibrations": "calculated", "log10_reverse_rate_constant_per_second": {"r²SCAN+rVV10": [-5.1, -1.3, 1.2, 3.1], "rev-vdW-DF2": [-4.2, -0.6, 1.8, 3.6], "optB88-vdW": [-3.2, 0.2, 2.5, 4.2], "spread": [1.9, 1.5, 1.3, 1.1]}, "desorption_of_its_by_product": {"log10_prefactor_per_second_at_250_C": 19.2, "arrhenius_activation_energy_eV_at_250_C": {"r²SCAN+rVV10": 1.75, "rev-vdW-DF2": 1.5, "optB88-vdW": 1.68}, "log10_rate_constant_per_second": {"r²SCAN+rVV10": [-1.6, 2.4, 5.1, 7.0], "rev-vdW-DF2": [1.4, 4.8, 7.1, 8.8], "optB88-vdW": [-0.7, 3.1, 5.7, 7.5], "spread": [3.0, 2.4, 2.0, 1.8]}}, "log10_chance_that_a_colliding_molecule_reacts_before_it_leaves": {"r²SCAN+rVV10": [-12.0, -10.0, -8.5, -7.5], "rev-vdW-DF2": [-13.1, -10.8, -9.2, -8.1], "optB88-vdW": [-11.8, -9.8, -8.4, -7.4], "spread": [1.3, 1.0, 0.8, 0.7]}, "log10_rate_per_site_per_second": {"r²SCAN+rVV10": [-6.8, -4.7, -3.4, -2.3], "rev-vdW-DF2": [-7.8, -5.6, -4.1, -3.0], "optB88-vdW": [-6.5, -4.6, -3.2, -2.2], "spread": [1.3, 1.0, 0.9, 0.8]}}]}, "notes_on_the_results": {"doubts": ["The layer is crowded, in that its weakest molecule gains 1.8 eV less than a lone one in r²SCAN+rVV10. Any one molecule's loss can relieve that, so a fast loss may only thin the layer.", "No bound state of the whole molecule was found."]}, "run_times": ["r²SCAN+rVV10 relaxation, with the learned potential PET-MAD choosing the steps, 10 runs (185 to 198 atoms): 283 to 1,427 s each on 16 vCPUs (AMD EPYC, Intel Xeon).", "r²SCAN+rVV10 single point, with a search for lower electronic states, 19 runs (185 to 198 atoms): 1,429 to 5,072 s each on 16 vCPUs (AMD EPYC, Intel Xeon).", "r²SCAN+rVV10 relaxation of a molecule in the DFT code, with the learned potential PET-MAD choosing the steps, 3 runs (2 to 13 atoms): 13 to 162 s each on 8 vCPUs (AMD EPYC, Intel Xeon).", "r²SCAN+rVV10 single point of a molecule in the DFT code, with a search for lower electronic states, 3 runs (2 to 13 atoms): 18 to 183 s each on 8 vCPUs (AMD EPYC, Intel Xeon).", "search for the step's paths with the learned potential PET-MAD and D3(BJ) (198 atoms): 11,416 s on 32 vCPUs (AMD EPYC).", "r²SCAN+rVV10 search for saddles and their ends in the DFT code, with the learned potential PET-MAD choosing the steps, 5 runs (198 atoms): 2,994 to 6,637 s each on 16 vCPUs (AMD EPYC, Intel Xeon).", "r²SCAN+rVV10 search for saddles and their ends in the DFT code, with the learned potential PET-MAD choosing the steps, 2 runs (198 atoms): 227 to 804 s each on one H100.", "anneals by molecular dynamics, and relaxations with a learned potential, and not DFT, 2 runs (185 atoms): 30 to 52 s each on one shared H100.", "rev-vdW-DF2 single point of a molecule in the DFT code, with a search for lower electronic states, 3 runs (2 to 13 atoms): 10 to 91 s each on 8 vCPUs (AMD EPYC, Intel Xeon).", "optB88-vdW single point of a molecule in the DFT code, with a search for lower electronic states, 3 runs (2 to 13 atoms): 10 to 81 s each on 8 vCPUs (AMD EPYC, Intel Xeon).", "RPBE single point of a molecule in the DFT code, with a search for lower electronic states, 3 runs (2 to 13 atoms): 6 to 47 s each on 8 vCPUs (AMD EPYC, Intel Xeon).", "rev-vdW-DF2 single point, with a search for lower electronic states, 2 runs (196 atoms): 775 to 919 s each on 16 vCPUs (AMD EPYC).", "optB88-vdW single point, with a search for lower electronic states, 2 runs (196 atoms): 851 to 1,045 s each on 16 vCPUs (AMD EPYC, Intel Xeon).", "RPBE single point, with a search for lower electronic states, 2 runs (196 atoms): 602 to 687 s each on 16 vCPUs (AMD EPYC).", "rev-vdW-DF2 single points on 6 structures in the DFT code, with a search for lower electronic states (198 atoms): 6,049 s on 16 vCPUs (AMD EPYC).", "optB88-vdW single points on 6 structures in the DFT code, with a search for lower electronic states (198 atoms): 4,461 s on 16 vCPUs (AMD EPYC).", "RPBE single points on 6 structures in the DFT code, with a search for lower electronic states (198 atoms): 7,835 s on 16 vCPUs (Intel Xeon).", "rev-vdW-DF2 single points on 4 structures in the DFT code, with a search for lower electronic states (198 atoms): 6,930 s on 16 vCPUs (Intel Xeon).", "optB88-vdW single points on 4 structures in the DFT code, with a search for lower electronic states (198 atoms): 3,465 s on 16 vCPUs (AMD EPYC).", "RPBE single points on 4 structures in the DFT code, with a search for lower electronic states (198 atoms): 7,059 s on 16 vCPUs (Intel Xeon).", "r²SCAN+rVV10 force constants by finite differences in the DFT code, 4 runs (185 to 198 atoms): 403 to 11,698 s each on 16 vCPUs (AMD EPYC, Intel Xeon).", "r²SCAN+rVV10 force constants by finite differences in the DFT code, 2 runs (2 to 13 atoms): 25 to 419 s each on 8 vCPUs (AMD EPYC)."]}